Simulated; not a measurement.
{"formula": "Sr3Al2SbO9", "space_group": "P-3m1", "property": "magnetic moments under pressure", "method": {"name": "r²SCAN, from cells of slightly less and more volume with the shape and atoms relaxed, at 0 K", "program": "dft", "known_error": "In our tests of r²SCAN on three strongly magnetic metals, the net moment's fall with pressure was within 12% of the measured one in two of them, but three times too small in YFe₂, and in 29 crystals whose d ln m/d ln V was 1 or more, another meta-GGA found no magnetic order in half, and typically differed by a factor of two in the rest."}, "notes": ["The values leave out spin–orbit coupling.", "The remaining notes are on the crystal's structure and ground state.", "r²SCAN can give a metal moments that are too large, or that the real one lacks, and can choose the wrong order."], "caution": "The crystal's structure or ground state is in some doubt; see the notes after the results.", "structure": {"cell": {"a": 5.449, "c": 6.714}, "sites": [["Sr", "1a", 0, 0, 0], ["Sr", "2d", "1/3", "2/3", 0.3251], ["Al", "2d", "1/3", "2/3", 0.84], ["Sb", "1b", 0, 0, 0.5], ["O", "3e", 0.5, 0, 0], ["O", "6i", 0.1693, 0.8307, 0.6702]], "relaxed_in": "r²SCAN", "starting_structure": "a calculated one from the Alexandria database"}, "values": {"log_moment_slope_with_log_volume": 0.05, "hydrostatic_bulk_modulus_GPa": 172}, "ground_state": {"method": "r²SCAN", "program": "dft", "energy_above_hull_meV_per_atom": 37, "magnetic_order": "antiferromagnetic", "kind_of_order_is_decided_in_this_method": false}, "notes_on_the_results": {"notes": ["With 2% less and more volume (steps of 0.02 in ln V), and the shape and atoms relaxed, in the same magnetic order, the pressure changes by +3.60 and −3.29 GPa, which is a bulk modulus of 172 GPa. Each 1% of volume changes a by 0.34% and c by 0.33%.", "The integral of the spin density's size, which is 0.06 μB per atom, changes by −0.15% when squeezed and by +0.04% when stretched, so d ln m/d ln V is 0.05.", "The remaining notes are on the crystal's structure and ground state.", "The magnetic order is undecided, since the lowest states are too close to rank with confidence.", "The ground state's Fermi level lies about 0.3 eV below a gap of about 3.6 eV, with 2 holes between them for every 30 atoms. The crystal's carriers and moments are those of holes in its anions' p bands. A functional without exact exchange spreads such holes too far, and so can a hybrid on the same symmetric structure. A real crystal would probably trap them, on single anions or in bonds between two, and not be a magnetic metal."]}, "run_times": {"this_property": ["r²SCAN relaxation in a fixed cell, 5 runs (30 atoms, 243 k-points, spin-polarised): from 11 s (1 step) to 26 s (4 steps) on 16 vCPUs, summing to 89 s."]}}